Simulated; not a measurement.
{"formula": "Rb5AgP2", "space_group": "P6_3/mmc", "property": "relaxed structure and formation energy", "method": {"name": "r²SCAN+rVV10", "program": "dft"}, "notes": ["A learned potential took the relaxation's first steps, and DFT finished it. No distortion of lower symmetry was looked for, except any that an order of spins or orbitals brings, so the crystal may be unstable against one.", "The hull is built from a list of measured and predicted phases of these elements, in the same method. Most of those were relaxed by a learned potential and then loosely by DFT, which in a few left the potential's cell as it was.", "In our tests the cohesive energies of 22 transition metals missed by 0.4 eV per atom on average, and a compound carries its elements' errors in proportion.", "A label such as Rb1 counts that element's sites, in the structure's order.", "The formation energy is relative to bcc Rb, fcc Ag and black P (measured enthalpies usually start from red P or else from white P, which lies higher).", "Our list of phases has no other structure of this formula, so none was compared."], "caution": "Some of these results are doubtful; see the notes after them.", "values": {"formation_energy_eV_per_atom": -0.358, "energy_above_hull_meV_per_atom": 0, "cohesive_energy_eV_per_atom": 2.16, "band_gap_eV": 0.49, "gap_is_direct": false, "least_direct_gap_eV": 0.7, "density_g_per_cm3": 3.45, "volume_Å3_per_atom": 35.93, "magnetic_order": "none", "dimensions_of_bonding": 3, "is_polar": false, "nearest_neighbours_Å": {"Ag–P": 2.42, "Rb–P": 3.35, "Rb–Ag": 3.39}, "neighbours": {"Rb1": "3 Ag at 3.39 Å and 8 Rb (2 at 3.85 and 6 at 3.95 Å)", "Rb2": "3 P at 3.41 Å, 7 Rb (3 at 3.85, 3 at 3.95 and 1 at 4.05 Å) and 3 Ag at 3.95 Å", "Rb3": "4 P (1 at 3.35 and 3 at 3.68 Å) and 7 Rb (4 at 3.85 and 3 at 3.90 Å) [RbP₄ tetrahedron, angles 106 to 113°]", "Ag": "2 P at 2.42 Å (180° apart) and 3 Rb at 3.39 Å", "P": "1 Ag at 2.42 Å and 7 Rb (1 at 3.35, 3 at 3.41 and 3 at 3.68 Å) [PAgRb₇ cube]"}, "lowest_mixture_of_other_formulas": [{"formula": "Rb3P", "space_group": "P6_3/mmc", "share_of_atoms": 0.5, "formation_energy_eV_per_atom": -0.301, "structure_is_by_analogy": true}, {"formula": "Rb2AgP", "space_group": "Cmcm", "share_of_atoms": 0.5, "formation_energy_eV_per_atom": -0.411, "structure_is_by_analogy": true}], "energy_above_that_mixture_meV_per_atom": -2}, "structure": {"cell": {"a": 5.875, "c": 19.234}, "sites": [["Rb", "2c", "1/3", "2/3", 0.25], ["Rb", "4e", 0, 0, 0.1448], ["Rb", "4f", "1/3", "2/3", 0.0499], ["Ag", "2d", "1/3", "2/3", 0.75], ["P", "4f", "1/3", "2/3", 0.6244]], "relaxed_in": "r²SCAN+rVV10", "before_relaxation": {"source": "a calculated one, made by putting other elements into a structure from the Materials Project or the Crystallography Open Database and relaxing it with the learned potential PET-OMat", "space_group": "P6_3/mmc", "cell": {"a": 6.005, "c": 19.574}, "sites": [["Rb", "2c", "1/3", "2/3", 0.25], ["Rb", "4e", 0, 0, 0.142], ["Rb", "4f", "1/3", "2/3", 0.0483], ["Ag", "2d", "1/3", "2/3", 0.75], ["P", "4f", "1/3", "2/3", 0.625]]}}, "notes_on_the_results": {"notes": ["With a gap as narrow as this crystal's, r²SCAN+rVV10 can put the wrong valley lowest, as it does in Ge.", "The relaxed crystal is itself among the listed phases, one built by analogy with a form of K₅AuP₂.", "No moments survive from a start with parallel spins.", "The band gap is indirect, from M to Γ. The least direct gap lies at Γ.", "In r²SCAN+rVV10, a gap as narrow as this crystal's is often half the real one, or less."], "on_the_method": {"known_error": "On compounds with a large volume per atom in our tests, it missed measured formation enthalpies by 0.06 eV per atom and volumes by 1.7% on average. Its competing phases and elements may have used any of our builds. Put on one zero, their energies agreed within 0.13 meV per atom in nine of ten, but about one magnetic run in fifty ended in another state."}}, "run_times": {"relaxation_and_ground_state": ["The learned potential PET-MAD, first guess at the structure, which DFT may not use (16 atoms): 11 s on 4 vCPUs (AMD EPYC).", "r²SCAN+rVV10 single point, 2 runs (16 atoms): 25 s (32 k-points, spin-polarised) and 34 s (96 k-points) on 4 vCPUs (Intel Xeon).", "r²SCAN+rVV10 relaxation, 2 runs (16 atoms): 9 s (50 k-points, 5 steps) and 9 s (98 k-points, 2 steps) on 16 vCPUs (Intel Xeon).", "r²SCAN+rVV10 single point with band energies, 3 runs (16 atoms, 54 k-points): from 6 s (bands at 18 k-points) to 18 s (bands at 45 k-points) on 16 vCPUs, summing to 31 s.", "Together these used 18 vCPU-minutes."]}}